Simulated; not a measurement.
{"formula": "TaRhPd", "space_group": "I4mm", "property": "optical response and colour of a metal", "method": {"name": "r²SCAN", "program": "dft", "known_error": "In our tests on 21 metals, its reflectance near 633 nm missed the measured one by 4 percentage points in the median, but by 19 to 28 in copper, TiN and AuAl₂, and in an earlier test by 38 in VN."}, "notes": ["The spectrum is that of independent particles, without local fields or spin–orbit coupling. The free electrons' damping isn't calculated, but taken as 0.1 eV. The transitions between bands are smeared by 0.1 eV, and their lifetimes, which would smooth peaks and dips, are left out.", "A reflectance is a flat surface's at normal incidence, and the colour is that of its mirror reflection in daylight. They and ε are means over polarisations. The film is free-standing and has that mean ε, and the sunlight is AM1.5G. The sphere is far smaller than the wavelength, and a value for a range is a mean over photon energy. The dip is the lowest clear local minimum from 390 to 750 nm, and its place is only rough.", "The lowest plasmon is taken as the first energy at which ε₁ rises through zero with an ε₂ under 2, or under 5 if that zero is sharp. The strongest peak of energy loss can lie far higher. Over 8 eV ε₁ often grazes zero, so the plasmon can be many eV wide, and another zero could have counted. Its energy hasn't been tested against measurement."], "values": {"unscreened_plasma_energy_of_free_electrons_eV": 4.04, "least_unscreened_plasma_energy_over_polarisations_eV": 3.45, "polarisation_of_plasmon_and_onset": "across c", "lowest_plasmon_eV": 11.55, "interband_onset_eV": null, "reflectance_percent": {"450 nm": 55, "550 nm": 46, "633 nm": 43, "650 nm": 43}, "permittivity_at_633_nm": {"ε1": 14, "ε2": 12}, "dip_in_reflectance": {"wavelength_nm": 610, "reflectance_percent": 43}, "interband_ε2": {"0.5 eV": 43, "0.75 eV": 25, "1 eV": 18, "1.25 eV": 19, "1.5 eV": 17, "2 eV": 12, "3 eV": 27, "5 eV": 12}, "colour_CIELAB": {"L*": 74, "a*": -2, "b*": -8, "C*": 9}, "sunlight_absorbed_by_an_opaque_piece_percent": 49, "daylight_through_a_10_nm_film_percent": 24, "width_of_hyperbolic_range_eV": 0.0, "absorption_of_a_small_sphere_in_water_um2_per_um3": {"400 to 700 nm": 6.2, "700 to 1350 nm": 5.0}, "mean_interband_ε2_from_800_to_2500_nm": 23}, "structure": {"cell": {"a": 3.281, "c": 8.674}, "sites": [["Ta", "2a", 0, 0, 0], ["Rh", "2a", 0, 0, 0.352], ["Pd", "2a", 0, 0, 0.6683]], "relaxed_in": "r²SCAN", "starting_structure": "a calculated one from the Alexandria database"}, "ground_state": {"method": "r²SCAN", "program": "dft", "energy_above_hull_meV_per_atom": 57, "magnetic_order": "none"}, "notes_on_the_results": {"notes": ["The free electrons' plasma energy is 4.04 eV (4.3 across c and 3.4 along c). The plasmon is given for light polarised across c, where the crystal conducts best. That polarisation's ε₁ first rises through zero at 0.96 eV, but with an ε₂ of 25 that is too damped to count as a plasmon. The lowest zero that is sharp, or has little loss, is the plasmon at 11.55 eV.", "Up to 8 eV, the mean ε₂ of the transitions between bands has local peaks of 43 at 0.5 eV and 31 at 3.4 eV. For light polarised across c, the ε₂ of the transitions between bands is already over 1 at 0.3 eV, the lowest energy that is looked at, so no onset is given. A clear window, in which it stays under 1 just above the plasmon, is looked for only where the plasmon lies under 5 eV.", "At 633 nm, depending on the polarisation, it reflects 41% across c and 46% along c, a contrast of 5 points.", "Between 0.5 and 5 eV, a small sphere of it in water absorbs with its most prominent peak at 1.67 eV, where its cross-section for each volume is 6.7 μm² per μm³ and ε is 4.8 + 16i for the polarisation that absorbs most. By 5 eV that cross-section has risen further, to 42. The sphere's plasmon needs ε₁ near −3.5 and a small ε₂.", "From 3.46 eV to 3.58 eV, ε₁ is negative for one polarisation and positive for another, and that is the widest of several such stretches. But to count as hyperbolic it has to be larger in size than ε₂ in both, and no such range is 0.05 eV wide. Within that stretch it comes nearest at 3.53 eV, where ε is −3.0 + 31i across c and 3.2 + 31i along c."]}, "run_times": {"this_property": ["r²SCAN single point with independent-particle optics (3 atoms, 1,600 k-points, 800-point k-mesh for the optics, 55 bands, k·p interpolation between the k-points): 62 s on 4 vCPUs (Intel Xeon)."]}}